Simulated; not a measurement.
{"formula": "InSiSe3", "space_group": "P-31m", "property": "self-trapping of a carrier as a small polaron", "of": {"carrier": "hole"}, "method": {"name": "r²SCAN+rVV10 supercell at one k-point, searched from several distortions in PBEsol, with the carrier's self-interaction avoided by taking its energy from an orbital of the distorted, neutral cell and its forces from a run with a twentieth of it, and corrected for the cell's size", "program": "VASP 6.6.1, with our DFT code for the permittivities, and pydefect 0.10.1 for the correction", "known_error": "In 34 cases in oxides and halides, of which only three were free holes, it agreed with measurement on whether a carrier traps itself."}, "notes": ["A starting distortion around a single atom was calculated for Se, and for no other element.", "The remaining notes are on the crystal's structure and ground state.", "The gap in r²SCAN+rVV10 is typically 20 to 30% too narrow, by our tests."], "values": {"trapping_energy_eV": 0.0}, "structure": {"cell": {"a": 6.519, "c": 6.788}, "sites": [["In", "2c", "1/3", "2/3", 0], ["Si", "2e", 0, 0, 0.1677], ["Se", "6k", 0.3362, 0, 0.2608]], "relaxed_in": "r²SCAN+rVV10", "starting_structure": "a calculated one, made by putting other elements into a structure from the Materials Project or the Crystallography Open Database and relaxing it with the learned potential PET-OMat"}, "ground_state": {"method": "r²SCAN+rVV10", "program": "our DFT code", "energy_above_hull_meV_per_atom": 0, "magnetic_order": "none"}, "notes_on_the_results": {"notes": ["The supercell has 60 atoms, and its images lie 11.3 Å apart. In that cell, at one mean-value k-point, away from Γ, VASP relaxed four starting distortions with PBEsol, and then with r²SCAN+rVV10 the lowest that stayed localised and the likeliest that didn't. In r²SCAN+rVV10, at that k-point, the undistorted cell's highest filled orbital is 82% on Se and 14% on Si, counting only what lies within spheres about the atoms.", "No self-trapped hole was found. Held on a pair of Se that were 3.74 Å apart, it costs 0.25 eV more than a free hole at the valence-band top, and is on the verge of spreading out. So the trapping energy is given as 0. A large polaron, wider than the cell, isn't ruled out."]}, "run_times": {"this_property": ["Our DFT code, r²SCAN single point, 2 runs (10 atoms): 7 s (4×4×4 k-mesh) and 15 s (192 k-points) on 4 vCPUs (Intel Xeon).", "Our DFT code, r²SCAN single point with band energies, 3 runs (10 atoms, 4×4×4 k-mesh): from 7 s (bands at 15 k-points) to 13 s (bands at 55 k-points) on 4 vCPUs (Intel Xeon 6975P-C), summing to 30 s.", "Our DFT code, r²SCAN DFPT Γ-point phonons, permittivity and Born charges with their ground state (10 atoms, 4×4×4 k-mesh, 6×6×6 k-mesh for the density and further k-points of its own for the field's response): 80 s on 16 vCPUs (AMD EPYC).", "pydefect, finite-size charge corrections, 4 runs: 4 s each on 4 vCPUs (AMD EPYC), summing to 16 s."]}}